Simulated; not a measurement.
{"formula": "ThOS", "space_group": "P4/nmm", "property": "an insulator's quasiparticle gap, as photoemission measures it", "method": {"name": "G₀W₀, starting from the crystal as relaxed in r²SCAN", "program": "dft", "settings": {"start": "PBE"}, "as_run": ["G₀W₀ from PBE, by the DFT code, on the structure that r²SCAN relaxed in the DFT code, with the screening's full dependence on frequency and without spin–orbit coupling or phonons. G₀W₀'s gap includes the effect of the self-energy's off-diagonal terms."], "by_quantity": ["band gap, least direct gap: G₀W₀ from PBE"], "in_general": "One step of many-body perturbation theory corrects a starting functional's band edges for screened exchange and correlation. Excitons, phonons and spin–orbit coupling, which usually lower absorption edges, are left out. Started from r²SCAN it averaged 0.1 eV above 24 simple solids' measured gaps, and started from HSE06 0.3, scattering by 0.2. Those tests extrapolated the basis, where this calculation takes the DFT code's correction for it, and their errors needn't hold where compact d or f levels form a band edge. None of these tests had the self-energy's off-diagonal terms. The DFT code calculates the quasiparticle levels. Our own scripts extrapolate them in k-points, apply the DFT code's correction for the incomplete basis and the effect of its off-diagonal terms, interpolate the corrections onto the crystal's denser bands, and for heavy atoms may estimate spin–orbit coupling from its effect in r²SCAN.", "caveats": ["One step of GW depends on its start. From PBE it usually leaves gaps too narrow, most with shallow filled d levels, or where it more than doubles PBE's gap."]}, "caution": "Some of these results are doubtful; see the notes after them.", "structure": {"origin_choice": 2, "cell": {"a": 3.977, "c": 6.772}, "sites": [["Th", "2c", 0.25, 0.25, 0.1995], ["O", "2a", 0.75, 0.25, 0], ["S", "2c", 0.25, 0.25, 0.6393]], "relaxed_in": "r²SCAN", "starting_structure": "a measured one from the Crystallography Open Database"}, "values": {"band_gap_by_G₀W₀_from_PBE_in_eV": 2.33, "least_direct_gap_by_G₀W₀_from_PBE_in_eV": 2.33, "excess_of_the_least_direct_gap_over_the_band_gap_by_G₀W₀_from_PBE_in_eV": 0}, "notes_on_the_results": {"notes": ["G₀W₀ from PBE, by the DFT code, on the structure that r²SCAN relaxed in the DFT code, with the screening's full dependence on frequency and without spin–orbit coupling or phonons. G₀W₀'s gap includes the effect of the self-energy's off-diagonal terms.", "Band gap by G₀W₀: 2.33 eV, direct, at Γ.", "In PBE, G₀W₀'s two edge states lie 1.14 eV apart. With bare exact exchange in place of PBE's exchange and correlation they would lie 8.9 eV apart, so screening and the bands' mixing together take back 6.6 eV. The quasiparticles' weights Z are 0.77 at the top and 0.80 at the bottom.", "Convergence: 75 k-points, with the screening and the empty bands cut off at 100 eV, give an unconverged 2.19 eV between the two states that form the edges once the basis is corrected, but before the bands mix. Extrapolating the mesh, from 18 and 75 points, changes that by 0.00 eV. The DFT code's own correction for the incomplete basis, taken from two further runs on that finer mesh, one without it and one with it and with the program's own choice of bands and screening cutoff, changes it by +0.20 eV. The self-energy's off-diagonal terms, which let the bands mix, are from one more run on that mesh, with more bands, and change the gap by −0.07 eV. The numerical error is about ±0.26 eV, mostly from the basis. That error's share from the basis isn't measured for this crystal, but is taken as 40% of the correction, and at least 0.25 eV. That of the mixing is taken as 2% of the gap.", "PBE can mix the empty f levels of Th with the d levels, which the off-diagonal terms can undo. The weights Z, the gaps between the same states and any remark on the bands' order are for the states before they mix. The compact f levels of Th converge very slowly with the basis in GW, so where they form a band edge, the gap rests on the DFT code's correction for that basis, and may be off by a few tenths of an eV. Spin–orbit coupling narrows r²SCAN's gap by 0.12 eV.", "The self-energy's off-diagonal terms, which G₀W₀ usually leaves out, are included here. They change its band gap by −0.07 eV, and that figure may be off by an amount that isn't measured for this crystal. But for Th their effect is less sure, and may be overstated."], "on_the_method": {"caveats": ["PBE can mix the empty f levels of Th with the d levels, which the off-diagonal terms can undo. The weights Z, the gaps between the same states and any remark on the bands' order are for the states before they mix. The compact f levels of Th converge very slowly with the basis in GW, so where they form a band edge, the gap rests on the DFT code's correction for that basis, and may be off by a few tenths of an eV.", "The self-energy's off-diagonal terms, which G₀W₀ usually leaves out, are included here. They change its band gap by −0.07 eV, and that figure may be off by an amount that isn't measured for this crystal. But for Th their effect is less sure, and may be overstated.", "The numerical error is about ±0.26 eV, mostly from the basis. That error's share from the basis isn't measured for this crystal, but is taken as 40% of the correction, and at least 0.25 eV. That of the mixing is taken as 2% of the gap."], "uncertainty_of_the_calculation": {"band gap": "0.26 eV"}}}, "run_times": {"this_calculation": ["G₀W₀@PBE quasiparticle energies with their ground state, 2 runs (6 atoms, 267 bands, 100 eV screening cutoff): 35 s (18 k-points) and 2.5 min (75 k-points) on 4 vCPUs (AMD EPYC).", "G₀W₀@PBE quasiparticle energies without the basis correction, with their ground state (6 atoms, 75 k-points, 267 bands, 100 eV screening cutoff): 35 s on 4 vCPUs (Intel Xeon).", "G₀W₀@PBE quasiparticle energies with the basis correction, with their ground state (6 atoms, 75 k-points, 193 bands, 100 eV screening cutoff): 43 s on 4 vCPUs (Intel Xeon).", "G₀W₀@PBE quasiparticle energies with the basis correction and off-diagonal terms, with their ground state (6 atoms, 75 k-points, 245 bands, 100 eV screening cutoff): 2.0 min on 4 vCPUs (Intel Xeon).", "r²SCAN single point with band energies (6 atoms, 96 k-points, bands at 15 k-points): 3 s on 4 vCPUs (AMD EPYC).", "r²SCAN+SOC single point with band energies (6 atoms, 96 k-points, with a search for the band edges over many further k-points): 4 s on 16 vCPUs (AMD EPYC).", "Together these used 27 vCPU-minutes."]}}